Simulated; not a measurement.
{"formula": "Gd6C3Cl5", "space_group": "C2/m", "property": "magnetic moments under pressure", "method": {"name": "r²SCAN, from cells of slightly less and more volume with the shape and atoms relaxed, at 0 K", "program": "dft", "known_error": "In our tests of r²SCAN on three strongly magnetic metals, the net moment's fall with pressure was within 12% of the measured one in two of them, but three times too small in YFe₂, and in 29 crystals whose d ln m/d ln V was 1 or more, another meta-GGA found no magnetic order in half, and typically differed by a factor of two in the rest."}, "notes": ["The remaining notes are on the crystal's structure and ground state.", "Without a U, r²SCAN can turn an insulating oxide or halide with moments into a metal.", "r²SCAN can choose the wrong magnetic order in a metal."], "caution": "The crystal's structure or ground state is in some doubt; see the notes after the results.", "structure": {"cell": {"a": 16.5, "b": 3.696, "c": 12.822, "beta": 127.56}, "sites": [["Gd", "4i", 0.072, 0, 0.7176], ["Gd", "4i", 0.1819, 0, 0.0439], ["Gd", "4i", 0.4556, 0, 0.8405], ["C", "2a", 0, 0, 0], ["C", "4i", 0.3761, 0, 0.1277], ["Cl", "2d", 0, 0.5, 0.5], ["Cl", "4i", 0.1242, 0, 0.3696], ["Cl", "4i", 0.2496, 0, 0.7445]], "relaxed_in": "r²SCAN", "starting_structure": "a measured one from the Crystallography Open Database"}, "values": {"log_moment_slope_with_log_volume": 0.02, "hydrostatic_bulk_modulus_GPa": 47.3}, "ground_state": {"method": "r²SCAN", "program": "dft", "energy_above_hull_meV_per_atom": 0, "magnetic_order": "antiferromagnetic", "kind_of_order_is_decided_in_this_method": false}, "notes_on_the_results": {"notes": ["With 2% less and more volume (steps of 0.02 in ln V), and the shape and atoms relaxed, in the same magnetic order, the pressure changes by +1.01 and −0.88 GPa, which is a bulk modulus of 47.3 GPa. Each 1% of volume changes a by 0.24%, b by 0.18% and c by 0.30%, and the angles too.", "The integral of the spin density's size, which is 3.14 μB per atom, changes by −0.04% when squeezed and by +0.04% when stretched, so d ln m/d ln V is 0.02.", "The remaining notes are on the crystal's structure and ground state.", "The magnetic order is undecided, since the lowest states are too close to rank with confidence."]}, "run_times": {"this_property": ["r²SCAN relaxation in a fixed cell, 7 runs (28 atoms, 140 k-points, spin-polarised): from 1.9 min (3 steps) to 3.2 min (4 steps) on 16 vCPUs (AMD EPYC), summing to 17 min."]}}